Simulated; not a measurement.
{"series": "Ions by the loss of Me from SnMeX2, in the gas", "what_changes": "the ligand X", "about": "These values are gathered from the members' own records, and the series may have further members that aren't given here. A pair of members is compared in the methods that have both. The methods disagree on it if two put it in opposite orders, each by more than any stated margin, and it's otherwise too close to tell if one is within that margin. Signs are counted likewise. A percentage is null where the mean size is within the margin. Agreement between methods doesn't show that they're right.", "quantities": [{"quantity": "the threshold at 0 K of dissociative attachment, with the electron on what is lost, in eV", "methods_and_checks": ["A threshold is the least energy that an electron has to bring for the parts at rest, with no barrier or resonance calculated, and a negative one means that the step gives out energy. Single points in PySCF, in a triple-zeta basis with diffuse functions (quadruple zeta for CCSD(T)), on ωB97X-D3(BJ) structures, with a shared spin–orbit shift and, unless the value is vertical, zero-point energy. A member may never have been made. Each ion has the lowest form that any start reached. Other isomers weren't searched for, and may lie lower. Thresholds of attachment aren't checked against measurements."], "members": [{"member": "e⁻ + SnH2Me → SnH2 + CH3⁻ (X = H)", "ωB97M-V": 1.68, "PBE0-D3(BJ)": 1.83, "r²SCAN-D4": 1.83, "B2GP-PLYP-D3(BJ)": 1.72, "CCSD(T)": 1.64}, {"member": "e⁻ + SnMeF2 → SnF2 + CH3⁻ (X = F)", "ωB97M-V": 0.71, "PBE0-D3(BJ)": 0.88, "r²SCAN-D4": 0.88, "B2GP-PLYP-D3(BJ)": 0.72, "CCSD(T)": 0.66}, {"member": "e⁻ + SnMeCl2 → SnCl2 + CH3⁻ (X = Cl)", "ωB97M-V": 0.92, "PBE0-D3(BJ)": 1.06, "r²SCAN-D4": 1.04, "B2GP-PLYP-D3(BJ)": 0.91, "CCSD(T)": 0.86}, {"member": "e⁻ + SnMeBr2 → SnBr2 + CH3⁻ (X = Br)", "ωB97M-V": 0.98, "PBE0-D3(BJ)": 1.11, "r²SCAN-D4": 1.08, "B2GP-PLYP-D3(BJ)": 0.95, "CCSD(T)": 0.92}, {"member": "e⁻ + SnMeI2 → SnI2 + CH3⁻ (X = I)", "ωB97M-V": 1.09, "PBE0-D3(BJ)": 1.19, "r²SCAN-D4": 1.16, "B2GP-PLYP-D3(BJ)": 1.04, "CCSD(T)": 1.02}, {"member": "e⁻ + SnMe(NH2)2 → Sn(NH2)2 + CH3⁻ (X = NH2, amido)", "ωB97M-V": 0.8, "PBE0-D3(BJ)": 0.98, "r²SCAN-D4": 0.95, "B2GP-PLYP-D3(BJ)": 0.8, "CCSD(T)": 0.76}, {"member": "e⁻ + SnMe(NMe2)2 → Sn(NMe2)2 + CH3⁻ (X = NMe2, dimethylamido)", "ωB97M-V": 0.9, "PBE0-D3(BJ)": 1.06, "r²SCAN-D4": 1.05, "B2GP-PLYP-D3(BJ)": 0.87}, {"member": "e⁻ + SnMe(OH)2 → Sn(OH)2 + CH3⁻ (X = OH, hydroxo)", "ωB97M-V": 0.74, "PBE0-D3(BJ)": 0.9, "r²SCAN-D4": 0.87, "B2GP-PLYP-D3(BJ)": 0.73, "CCSD(T)": 0.68}, {"member": "e⁻ + SnMe(OMe)2 → Sn(OMe)2 + CH3⁻ (X = OMe, methoxo)", "ωB97M-V": 0.73, "PBE0-D3(BJ)": 0.89, "r²SCAN-D4": 0.87, "B2GP-PLYP-D3(BJ)": 0.7, "CCSD(T)": 0.68}], "agreement": {"margin": 0.05, "all methods": {"on_each_member's_sign": {"agree": 9, "disagree": 0}, "on_each_pair's_order": {"agree": 30, "disagree": 0, "too_close_to_tell": 6}}, "PBE0-D3(BJ) against ωB97M-V": {"on_each_member's_sign": {"agree": 9, "disagree": 0}, "on_each_pair's_order": {"agree": 30, "disagree": 0, "too_close_to_tell": 6}, "mean_difference": 0.15, "mean_absolute_difference_as_percent_of_the_mean_size": 15.8, "mean_absolute_difference_in_changes_between_members_as_percent_of_their_mean_size": 8.8}, "r²SCAN-D4 against ωB97M-V": {"on_each_member's_sign": {"agree": 9, "disagree": 0}, "on_each_pair's_order": {"agree": 30, "disagree": 0, "too_close_to_tell": 6}, "mean_difference": 0.131, "mean_absolute_difference_as_percent_of_the_mean_size": 13.8, "mean_absolute_difference_in_changes_between_members_as_percent_of_their_mean_size": 11.3}, "B2GP-PLYP-D3(BJ) against ωB97M-V": {"on_each_member's_sign": {"agree": 9, "disagree": 0}, "on_each_pair's_order": {"agree": 31, "disagree": 0, "too_close_to_tell": 5}, "mean_difference": -0.0122, "mean_absolute_difference_as_percent_of_the_mean_size": 2.5, "mean_absolute_difference_in_changes_between_members_as_percent_of_their_mean_size": 10.1}, "CCSD(T) against ωB97M-V": {"on_each_member's_sign": {"agree": 8, "disagree": 0}, "on_each_pair's_order": {"agree": 25, "disagree": 0, "too_close_to_tell": 3}, "mean_difference": -0.0537, "mean_absolute_difference_as_percent_of_the_mean_size": 5.6, "mean_absolute_difference_in_changes_between_members_as_percent_of_their_mean_size": 3.7}}}, {"quantity": "the threshold at 0 K of dissociative ionisation, in eV", "methods_and_checks": ["A threshold is the least energy that an electron has to bring for the parts at rest, with no barrier or resonance calculated, and a negative one means that the step gives out energy. Single points in PySCF, in a triple-zeta basis with diffuse functions (quadruple zeta for CCSD(T)), on ωB97X-D3(BJ) structures, with a shared spin–orbit shift and, unless the value is vertical, zero-point energy. A member may never have been made. Each ion has the lowest form that any start reached. Other isomers weren't searched for, and may lie lower. The check that follows covers only the members that are marked as within it. On 16 measured thresholds of dissociative ionisation (of halomethanes, three hydrides and three carbonyls), ωB97M-V is off by a mean of 0.25 eV (2.1%), which passes the limit of 3% that was set beforehand, as do its trends."], "members": [{"member": "e⁻ + SnH2Me → SnH2⁺ (as loosely held pieces) + CH3 + 2 e⁻ (X = H)", "note": "SnH2⁺ has 2 stretched or broken Sn–H bonds (2.47 Å) and 1 new H–H contact at a bonding distance (0.76 Å). Without the long bonds, its pieces are Sn (Hirshfeld charge +0.86) and H2 (Hirshfeld charge +0.14). So this value isn't comparable with an intact ion's.", "ωB97M-V": 9.45, "PBE0-D3(BJ)": 9.51, "r²SCAN-D4": 9.51, "B2GP-PLYP-D3(BJ)": 9.29, "CCSD(T)": 9.44}, {"member": "e⁻ + SnMeF2 → SnF2⁺ + CH3 + 2 e⁻ (X = F)", "ωB97M-V": 11.81, "PBE0-D3(BJ)": 11.76, "r²SCAN-D4": 11.63, "B2GP-PLYP-D3(BJ)": 11.8, "CCSD(T)": 11.87}, {"member": "e⁻ + SnMeCl2 → SnCl2⁺ + CH3 + 2 e⁻ (X = Cl)", "ωB97M-V": 10.91, "PBE0-D3(BJ)": 10.84, "r²SCAN-D4": 10.73, "B2GP-PLYP-D3(BJ)": 10.83, "CCSD(T)": 10.92}, {"member": "e⁻ + SnMeBr2 → SnBr2⁺ + CH3 + 2 e⁻ (X = Br)", "ωB97M-V": 10.51, "PBE0-D3(BJ)": 10.42, "r²SCAN-D4": 10.31, "B2GP-PLYP-D3(BJ)": 10.39, "CCSD(T)": 10.51}, {"member": "e⁻ + SnMeI2 → SnI2⁺ (rearranged) + CH3 + 2 e⁻ (X = I)", "note": "SnI2⁺ has 1 new I–I contact at a bonding distance (3.15 Å). So this value isn't comparable with an intact ion's.", "ωB97M-V": 9.88, "PBE0-D3(BJ)": 9.75, "r²SCAN-D4": 9.68, "B2GP-PLYP-D3(BJ)": 9.65, "CCSD(T)": 9.83}, {"member": "e⁻ + SnMe(NH2)2 → Sn(NH2)2⁺ + CH3 + 2 e⁻ (X = NH2, amido)", "ωB97M-V": 9.35, "PBE0-D3(BJ)": 9.26, "r²SCAN-D4": 9.13, "B2GP-PLYP-D3(BJ)": 9.2, "CCSD(T)": 9.35}, {"member": "e⁻ + SnMe(NMe2)2 → Sn(NMe2)2⁺ + CH3 + 2 e⁻ (X = NMe2, dimethylamido)", "ωB97M-V": 8.07, "PBE0-D3(BJ)": 7.95, "r²SCAN-D4": 7.81, "B2GP-PLYP-D3(BJ)": 7.89}, {"member": "e⁻ + SnMe(OH)2 → Sn(OH)2⁺ + CH3 + 2 e⁻ (X = OH, hydroxo)", "ωB97M-V": 10.26, "PBE0-D3(BJ)": 10.16, "r²SCAN-D4": 10.01, "B2GP-PLYP-D3(BJ)": 10.18, "CCSD(T)": 10.3}, {"member": "e⁻ + SnMe(OMe)2 → Sn(OMe)2⁺ (rearranged) + CH3 + 2 e⁻ (X = OMe, methoxo)", "note": "Sn(OMe)2⁺ has 1 stretched or broken C–H bond (2.16 Å) and 1 new O–H contact at a bonding distance (0.98 Å). So this value isn't comparable with an intact ion's.", "ωB97M-V": 9.13, "PBE0-D3(BJ)": 9.07, "r²SCAN-D4": 9.01, "B2GP-PLYP-D3(BJ)": 9.0, "CCSD(T)": 9.18}], "agreement": {"margin": 0.05, "all methods": {"on_each_member's_sign": {"agree": 9, "disagree": 0}, "on_each_pair's_order": {"agree": 36, "disagree": 0}}, "PBE0-D3(BJ) against ωB97M-V": {"on_each_member's_sign": {"agree": 9, "disagree": 0}, "on_each_pair's_order": {"agree": 36, "disagree": 0}, "mean_difference": -0.0722, "mean_absolute_difference_as_percent_of_the_mean_size": 0.9, "mean_absolute_difference_in_changes_between_members_as_percent_of_their_mean_size": 4.6}, "r²SCAN-D4 against ωB97M-V": {"on_each_member's_sign": {"agree": 9, "disagree": 0}, "on_each_pair's_order": {"agree": 36, "disagree": 0}, "mean_difference": -0.172, "mean_absolute_difference_as_percent_of_the_mean_size": 1.9, "mean_absolute_difference_in_changes_between_members_as_percent_of_their_mean_size": 7.6}, "B2GP-PLYP-D3(BJ) against ωB97M-V": {"on_each_member's_sign": {"agree": 9, "disagree": 0}, "on_each_pair's_order": {"agree": 36, "disagree": 0}, "mean_difference": -0.127, "mean_absolute_difference_as_percent_of_the_mean_size": 1.3, "mean_absolute_difference_in_changes_between_members_as_percent_of_their_mean_size": 5.8}, "CCSD(T) against ωB97M-V": {"on_each_member's_sign": {"agree": 8, "disagree": 0}, "on_each_pair's_order": {"agree": 28, "disagree": 0}, "mean_difference": 0.0125, "mean_absolute_difference_as_percent_of_the_mean_size": 0.3, "mean_absolute_difference_in_changes_between_members_as_percent_of_their_mean_size": 4.0}}}, {"quantity": "the threshold at 0 K of dissociative attachment, with the electron on what remains, in eV", "methods_and_checks": ["A threshold is the least energy that an electron has to bring for the parts at rest, with no barrier or resonance calculated, and a negative one means that the step gives out energy. Single points in PySCF, in a triple-zeta basis with diffuse functions (quadruple zeta for CCSD(T)), on ωB97X-D3(BJ) structures, with a shared spin–orbit shift and, unless the value is vertical, zero-point energy. A member may never have been made. Each ion has the lowest form that any start reached. Other isomers weren't searched for, and may lie lower. Thresholds of attachment aren't checked against measurements."], "members": [{"member": "e⁻ + SnH2Me → SnH2⁻ + CH3 (X = H)", "ωB97M-V": 0.59, "PBE0-D3(BJ)": 0.53, "r²SCAN-D4": 0.35, "B2GP-PLYP-D3(BJ)": 0.55, "CCSD(T)": 0.52}, {"member": "e⁻ + SnMeF2 → SnF2⁻ + CH3 (X = F)", "ωB97M-V": -0.31, "PBE0-D3(BJ)": -0.32, "r²SCAN-D4": -0.41, "B2GP-PLYP-D3(BJ)": -0.37, "CCSD(T)": -0.34}, {"member": "e⁻ + SnMeCl2 → SnCl2⁻ + CH3 (X = Cl)", "ωB97M-V": -0.62, "PBE0-D3(BJ)": -0.62, "r²SCAN-D4": -0.74, "B2GP-PLYP-D3(BJ)": -0.7, "CCSD(T)": -0.66}, {"member": "e⁻ + SnMeBr2 → SnBr2⁻ + CH3 (X = Br)", "ωB97M-V": -0.7, "PBE0-D3(BJ)": -0.7, "r²SCAN-D4": -0.82, "B2GP-PLYP-D3(BJ)": -0.77, "CCSD(T)": -0.75}, {"member": "e⁻ + SnMeI2 → SnI2⁻ + CH3 (X = I)", "ωB97M-V": -0.8, "PBE0-D3(BJ)": -0.79, "r²SCAN-D4": -0.92, "B2GP-PLYP-D3(BJ)": -0.85, "CCSD(T)": -0.84}, {"member": "e⁻ + SnMe(NH2)2 → Sn(NH2)2⁻ + CH3 (X = NH2, amido)", "ωB97M-V": 0.79, "PBE0-D3(BJ)": 0.77, "r²SCAN-D4": 0.63, "B2GP-PLYP-D3(BJ)": 0.71, "CCSD(T)": 0.7}, {"member": "e⁻ + SnMe(NMe2)2 → Sn(NMe2)2⁻ + CH3 (X = NMe2, dimethylamido)", "ωB97M-V": 0.5, "PBE0-D3(BJ)": 0.49, "r²SCAN-D4": 0.37, "B2GP-PLYP-D3(BJ)": 0.44}, {"member": "e⁻ + SnMe(OH)2 → Sn(OH)2⁻ + CH3 (X = OH, hydroxo)", "ωB97M-V": 0.28, "PBE0-D3(BJ)": 0.26, "r²SCAN-D4": 0.14, "B2GP-PLYP-D3(BJ)": 0.2, "CCSD(T)": 0.21}, {"member": "e⁻ + SnMe(OMe)2 → Sn(OMe)2⁻ + CH3 (X = OMe, methoxo)", "ωB97M-V": 0.1, "PBE0-D3(BJ)": 0.09, "r²SCAN-D4": -0.02, "B2GP-PLYP-D3(BJ)": 0.04, "CCSD(T)": 0.06}], "agreement": {"margin": 0.05, "all methods": {"on_each_member's_sign": {"agree": 8, "disagree": 0, "too_close_to_tell": 1}, "on_each_pair's_order": {"agree": 35, "disagree": 0, "too_close_to_tell": 1}}, "PBE0-D3(BJ) against ωB97M-V": {"on_each_member's_sign": {"agree": 9, "disagree": 0}, "on_each_pair's_order": {"agree": 35, "disagree": 0, "too_close_to_tell": 1}, "mean_difference": -0.0133, "mean_absolute_difference_as_percent_of_the_mean_size": 3.0, "mean_absolute_difference_in_changes_between_members_as_percent_of_their_mean_size": 2.9}, "r²SCAN-D4 against ωB97M-V": {"on_each_member's_sign": {"agree": 8, "disagree": 0, "too_close_to_tell": 1}, "on_each_pair's_order": {"agree": 35, "disagree": 0, "too_close_to_tell": 1}, "mean_difference": -0.139, "mean_absolute_difference_as_percent_of_the_mean_size": 26.7, "mean_absolute_difference_in_changes_between_members_as_percent_of_their_mean_size": 5.6}, "B2GP-PLYP-D3(BJ) against ωB97M-V": {"on_each_member's_sign": {"agree": 8, "disagree": 0, "too_close_to_tell": 1}, "on_each_pair's_order": {"agree": 36, "disagree": 0}, "mean_difference": -0.0644, "mean_absolute_difference_as_percent_of_the_mean_size": 12.4, "mean_absolute_difference_in_changes_between_members_as_percent_of_their_mean_size": 2.3}, "CCSD(T) against ωB97M-V": {"on_each_member's_sign": {"agree": 8, "disagree": 0}, "on_each_pair's_order": {"agree": 28, "disagree": 0}, "mean_difference": -0.0538, "mean_absolute_difference_as_percent_of_the_mean_size": 10.3, "mean_absolute_difference_in_changes_between_members_as_percent_of_their_mean_size": 3.2}}}]}